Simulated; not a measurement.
{"formula": "K2CuIn3Se6", "space_group": "C2/c", "property": "relaxed structure and ground state", "method": {"name": "MS2", "program": "VASP 6.6.1", "in_general": "The crystal is relaxed with density functional theory in VASP, a plane-wave PAW code, using MS2, a meta-GGA functional, with spin. DFT starts from a learned potential's guess (PET-MAD or PET-OMat) where that lies near the starting structure, and from the starting structure too where the guess goes far. A few collinear magnetic orders are tried wherever a moment survives, and the relaxation keeps the starting symmetry unless such an order lowers it. All this is at 0 K, for perfectly ordered crystals, without zero-point energy, spin–orbit coupling, a Hubbard U or long-range dispersion forces. VASP gives the energies, forces and stresses, and our own optimiser moves the atoms and the cell, with the stress corrected for the finite cutoff. In our tests, runs on one structure settled in states up to 0.17 eV per atom apart, and volumes were up to 8% too small."}, "structure": {"cell": {"a": 11.536, "b": 11.548, "c": 21.408, "beta": 97.9}, "sites": [["K", "8f", 0.0639, 0.1703, 0.0822], ["K", "8f", 0.1493, 0.4567, 0.4178], ["Cu", "8f", 0.2504, 0.1864, 0.75], ["In", "4e", 0, 0.0614, 0.25], ["In", "4e", 0, 0.5654, 0.25], ["In", "8f", 0.0345, 0.1866, 0.8839], ["In", "8f", 0.2158, 0.4362, 0.6159], ["Se", "8f", 0.0584, 0.3241, 0.5409], ["Se", "8f", 0.1049, 0.4224, 0.1806], ["Se", "8f", 0.1248, 0.0601, 0.6809], ["Se", "8f", 0.1399, 0.2048, 0.3194], ["Se", "8f", 0.1604, 0.3132, 0.819], ["Se", "8f", 0.1659, 0.0492, 0.9591]], "relaxed_in": "MS2", "starting_structure": "a measured one from the Crystallography Open Database", "before_relaxation": {"space_group": "C2/c", "cell": {"a": 11.445, "b": 11.495, "c": 21.263, "beta": 97.68}, "sites": [["K", "8f", 0.0791, 0.1844, 0.0826], ["K", "8f", 0.1632, 0.4406, 0.4174], ["Cu", "8f", 0.2488, 0.1874, 0.75], ["In", "4e", 0, 0.061, 0.25], ["In", "4e", 0, 0.5635, 0.25], ["In", "8f", 0.0342, 0.1876, 0.8851], ["In", "8f", 0.2164, 0.4371, 0.6147], ["Se", "8f", 0.0756, 0.309, 0.5404], ["Se", "8f", 0.1019, 0.4243, 0.1793], ["Se", "8f", 0.1211, 0.058, 0.6795], ["Se", "8f", 0.137, 0.2011, 0.3208], ["Se", "8f", 0.1568, 0.3178, 0.8204], ["Se", "8f", 0.1812, 0.0665, 0.9599]]}}, "values": {"volume_Å3_per_atom": 29.42, "density_g_per_cm3": 4.51, "formation_energy_eV_per_atom": -0.753, "band_gap_eV": 0.93, "least_direct_gap_eV": 0.93, "magnetic_order": "none"}, "measured": ["Measured at an unlisted temperature: a = 11.445 Å, b = 11.495 Å, c = 21.263 Å and β = 97.68° (Ma et al., Inorganic Chemistry, 2003; COD 4313155). The relaxed volume is 1.9% larger. In the measured cell, the relaxed fractional coordinates put every atom within 0.27 Å of its measured place. One K atom's nearest Cu in the measured crystal lies at 4.10 Å, and in the relaxed one those two lie 4.26 Å apart. Either the calculation or the measurement may be at fault, since published coordinates are often much less sure than the cell."], "notes_on_the_results": {"notes": ["Relaxed K₂CuIn₃Se₆: space group C2/c, 48 atoms in the primitive cell, 29.42 Å³ per atom, 4.51 g/cm³", "Neighbours: K1 and K2 have 7 Se at 3.33 to 3.69 Å. Cu has 4 Se (2 at 2.41 and 2 at 2.43 Å) [CuSe₄ tetrahedron, angles 105 to 118°]. In1, In2, In3 and In4 have 4 Se at 2.59 to 2.63 Å [InSe₄ tetrahedron, angles 102 to 116°]. Se1 and Se6 have 2 In at 2.59 to 2.60 Å (104° apart) and 3 K at 3.33 to 3.69 Å. Se2, Se3, Se4 and Se5 have 1 Cu at 2.41 to 2.43 Å, 2 In at 2.59 to 2.63 Å and 2 K at 3.39 to 3.59 Å. The shortest K–In distance is 3.97 Å.", "Formation energy: −0.753 eV per atom, from bcc K (space group Im-3m), fcc Cu (space group Fm-3m), tetragonal In (space group I4/mmm) and trigonal Se (space group P3_121).", "Magnetism: no moments survive from a start with parallel spins.", "Band gap (MS2): 0.93 eV, direct, at Γ."]}, "run_times": {"this_calculation": ["The learned potential PET-MAD, first guess at the structure, which DFT may not use (48 atoms): 8 s on 4 vCPUs (AMD EPYC).", "VASP, MS2 single point, 2 runs (48 atoms): 61 min (9 k-points, spin-polarised, light settings) and 80 min (16 k-points) on 16 vCPUs (AMD EPYC).", "VASP, MS2 single point (48 atoms, 32 k-points): 60 min on 32 vCPUs (AMD EPYC).", "The learned potential PET-OMat, finite-difference Hessian to precondition DFT's relaxation (48 atoms): 17 s on 4 vCPUs (AMD EPYC).", "VASP, MS2 relaxation (48 atoms, 9 k-points, 7 steps): 4.9 h on 32 vCPUs (AMD EPYC).", "VASP, MS2 single point with band energies (48 atoms, 16 k-points, bands at 57 k-points): 2.1 h on 32 vCPUs (AMD EPYC).", "Together these used 294 vCPU-hours."]}}